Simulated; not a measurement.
{"subject": "A step of wet etching: the Si–O bond of Si(C(CH₃)₃)(OH)₂–OSiH₃, attacked in water by H₃PO₄, with 3 further water molecules", "context": "The cluster is a free molecule that stands for one site of a low-k film or a silane's monolayer, with no lattice to hold it. The etchant is met in hot phosphoric acid. Clusters and etchants are crossed systematically, so this needn't be a workable etch, and one step's rate isn't a film's etch rate.", "cluster_smiles": "CC(C)(C)[Si:1](O)(O)[O:2][SiH3]", "etchant_smiles": "[OH:3]P(O)(O)=O", "numbered_atoms": "1 is the centre, 2 leaves it, and 3 or an atom like it attacks. Protons on N, O, S and halogens are free to move, so the names are of the starting forms.", "total_charge": 0, "method": {"search": "A learned potential (OrbMol-v2), with a correction for the solvent that we fitted to DFT, searched at random for the complexes, intermediates and saddles, with protons passing directly or by way of the other molecules. It kept only paths on which the named etchant breaks the named bond, though a water may bind the centre too, and which leave the cluster's other bonds whole. So an attack by another of the molecules, on another bond or on a capping group may be faster. Most of that search ran on a quicker network that we taught to copy the potential, which then refined the lowest. All structures are closed shells, so no path by way of radicals, or of the solid's own electrons and holes, was searched.", "structures_and_vibrations": "B3LYP-D4 in PySCF, in a C-PCM continuum of water with SMD's radii (but at least 2 Å for metals), then converged the lowest candidates, followed each saddle downhill to both its ends by relaxations in short steps, and gave the vibrations, by differences of its forces. Its basis is def2-SVP on H to F, and def2-TZVP on heavier atoms without the main groups' f functions, with diffuse functions on N, chalcogens and halogens. Every structure, vibration and energy here is from DFT or beyond. ", "energies": "Final energies are single points by PySCF, in the def2-TZVPD basis with density fitting, in SMD's continuum of water at 25 °C, with SMD18's radii for Br and I and at least 2 Å for each metal. Elements past Kr have def2's scalar-relativistic core potentials, and there is no other relativity, no spin–orbit coupling and no counterpoise correction. The second continuum is C-PCM, with 1.2 times the van der Waals radii (1.32 Å for H, and at least 2.4 Å for metals) and no surface tensions. The values in a vacuum are on the same structures. There most ions with two or more negative charges don't bind their last electrons, which only the basis holds in. CCSD(T) is a composite estimate of its basis limit in a vacuum, with ωB97M-V's solvation energy added: Hartree–Fock in quadruple zeta, MP2's correlation extrapolated from triple and quadruple zeta (both by PySCF), and Psi4's DLPNO-CCSD(T) less its local MP2 in triple zeta, with its normal cut-offs, but for a tight one on pairs and looser ones on triples. The bases are jun-cc-pV(n+d)Z for H, B to F and Al to Cl, cc-pwCVnZ for the d block, and aug-cc-pwCVnZ less its highest diffuse shell for the heavier p block, with core potentials from Cu on. The d block's outer cores and the heavier p block's d shells are correlated, and other cores are frozen. On 14 small reactions of ours, the local approximation was 0.014 eV (0.6% of their mean size) from canonical CCSD(T) on average, and at most 0.04 eV (3%), and bound every complex a little too weakly.", "charges_and_bond_orders": "Charges, Wiberg's bond orders (both in intrinsic atomic orbitals) and frontier levels are ωB97M-V's in SMD. Atoms are numbered by their lines in that point's own structure, and angles are in degrees.", "free_energies": "A free energy adds to each method's energy the zero-point and thermal terms of a rigid rotor and harmonic oscillator, with Grimme's free-rotor entropy for soft modes, at 1 mol/L. Each state is the lowest arrangement that was found for it, with no symmetry number or entropy of conformers, so values are for one bond. Changes of conformer and of hydrogen bonds, the moves of protons away from an intermediate's centre or within the reactants' and products' complexes, and a metal's uptake of water are all taken to be fast.", "barriers_and_rates": "The barrier is the largest rise in free energy along the path, from the separate reactants, their complex, or any intermediate that is reached before that rise's top. B3LYP-D4, with estimated thermal terms, judges which minima off the path are so reached. But where such a minimum seemed deep enough to raise the barrier, and its way in lay within about 30 kJ/mol of that top, ωB97M-V at 25 °C settles it for all methods. Every method's barrier is along the path that is lowest by ωB97M-V, which needn't be its own lowest. Rates are Eyring's, with no tunnelling or recrossing. The continuum is that of pure water at 25 °C at every temperature, which is a rough stand-in for a hot or concentrated bath, and its own entropy is counted in the energy. Bringing molecules together costs a gas's entropy here, so a barrier from the separate reactants probably grows too fast with temperature, by roughly 15 kJ/mol in 100 K, and these rates give no reliable activation energy."}, "known_errors": "These calculations missed their check against measurements, in every method. On 31 measured rates of molecules in water, ωB97M-V's barriers are 13 kJ/mol (17%) off on average, which is over a hundredfold in rate. It orders 49 of 53 clearly different pairs of molecules' rates rightly, but its differences are about as far off as the measured ones are large. Against 19 etch rates of Si, Ge and their compounds, each taken as one site's barrier, it's 27 kJ/mol (30%) off, and orders only 16 of 21 clear pairs rightly, so it doesn't predict selectivities. Its 22 activation energies are 30 kJ/mol (51%) too low on average. No molecule tested an oxidation, fluoride's attack on Si, or any bond of Si or Ge but Si–O, and nothing tested HfO₂, ZrO₂, a low-k film or any III–V compound but AlN. For Si–O bonds, ωB97M-V's barriers are 13 kJ/mol (19%) too high on average for four methylsiloxanes with H₃O⁺ and OH⁻, but 30 (30%) too low against six etch rates of silica. In our own tests, three new searches in place of the one, with an earlier and less thorough way of following them up, moved 102 barriers by 4 kJ/mol (6%) on average, 13 of them by over 10, and by at most 26. Converging and vibrating the structures again in a triple-zeta basis on every atom moved 21 smaller cases' barriers by 1.2 kJ/mol (1.4%) on average, and by at most 4. The forces leave out the grid's response. Adding it, on a finer grid, moved 34 structures' free energies by 0.3 kJ/mol on average (0.4% of a typical barrier), and by at most 3.", "separate_reactants": {"about": "The zero of every level is the cluster alone at 1 mol/L, and the etchant together with its waters at 1 mol/L, each in the continuum.", "cluster": {"centre": "Si5", "centre's_charge": 1.82, "centre's_neighbours": [{"atoms": "Si5–O8", "group": "O(Si), which leaves", "length_ang": 1.633, "bond_order": 0.73, "charge": -1.01, "hydrogen_bonds_accepted": 0}, {"atoms": "Si5–C2", "group": "C(C)(C)(C)", "length_ang": 1.872, "bond_order": 0.73, "charge": -0.37, "angle_from_the_leaving_atom": 112}, {"atoms": "Si5–O6", "group": "OH", "length_ang": 1.651, "bond_order": 0.75, "charge": -0.91, "hydrogen_bonds_accepted": 0, "angle_from_the_leaving_atom": 103}, {"atoms": "Si5–O7", "group": "OH", "length_ang": 1.649, "bond_order": 0.76, "charge": -0.91, "hydrogen_bonds_accepted": 0, "angle_from_the_leaving_atom": 111}], "highest_filled_eV": -9.953, "lowest_empty_eV": 0.786}, "etchant_with_its_waters": {"molecules": "H₃PO₄ + 3 H₂O", "highest_filled_eV": -11.023, "imaginary_modes_counted_as_real_per_cm": ["14i"]}}, "mechanism": "associative: the centre takes a new group, and the bond breaks afterwards", "lowest_path_found": [{"point": "the reactants' complex", "molecules": "Si₂C₄H₁₄O₃ + H₃PO₄ + 3 H₂O", "free_energy_at_25_C_kJ_per_mol": {"ωB97M-V": 18.0, "PBE0-D3(BJ)": 11.9, "r²SCAN-D4": 11.8, "LC-ωPBE-D3(BJ)": 17.6, "ωB97M-V in C-PCM": 20.4}, "energy_without_thermal_terms_by_ωB97M-V_kJ_per_mol": -49.1, "centre": "Si5", "centre's_charge": 1.79, "centre's_neighbours": [{"atoms": "Si5–O8", "group": "O(Si), which leaves", "length_ang": 1.632, "bond_order": 0.74, "charge": -1.0, "hydrogen_bonds_accepted": 0}, {"atoms": "Si5–C2", "group": "C(C)(C)(C)", "length_ang": 1.869, "bond_order": 0.76, "charge": -0.36, "angle_from_the_leaving_atom": 113}, {"atoms": "Si5–O6", "group": "OH", "length_ang": 1.66, "bond_order": 0.72, "charge": -0.87, "hydrogen_bonds_accepted": 1, "angle_from_the_leaving_atom": 104}, {"atoms": "Si5–O7", "group": "OH", "length_ang": 1.651, "bond_order": 0.75, "charge": -0.89, "hydrogen_bonds_accepted": 1, "angle_from_the_leaving_atom": 109}], "imaginary_modes_counted_as_real_per_cm": ["9i"]}, {"point": "saddle 1", "what": "Between the two ends of its descents, Si5–O14 forms and H33 moves from O15 to O6.", "unstable_mode_per_cm": "113i", "that_mode_mostly_changes": ["Si5–O14"], "free_energy_at_25_C_kJ_per_mol": {"ωB97M-V": 86.7, "PBE0-D3(BJ)": 89.0, "r²SCAN-D4": 86.3, "LC-ωPBE-D3(BJ)": 89.1, "ωB97M-V in C-PCM": 91.8}, "energy_without_thermal_terms_by_ωB97M-V_kJ_per_mol": 13.7, "centre": "Si5", "centre's_charge": 1.77, "centre's_neighbours": [{"atoms": "Si5–O8", "group": "O(Si), which leaves", "length_ang": 1.633, "bond_order": 0.75, "charge": -1.0, "hydrogen_bonds_accepted": 0}, {"atoms": "Si5–C2", "group": "C(C)(C)(C)", "length_ang": 1.897, "bond_order": 0.75, "charge": -0.36, "angle_from_the_leaving_atom": 117}, {"atoms": "Si5–O6", "group": "OH₂", "length_ang": 1.781, "bond_order": 0.51, "charge": -0.72, "hydrogen_bonds_accepted": 0, "angle_from_the_leaving_atom": 92}, {"atoms": "Si5–O7", "group": "OH", "length_ang": 1.643, "bond_order": 0.78, "charge": -0.88, "hydrogen_bonds_accepted": 1, "angle_from_the_leaving_atom": 121}, {"atoms": "Si5–O14", "group": "O(P)", "length_ang": 2.372, "bond_order": 0.19, "charge": -1.02, "hydrogen_bonds_accepted": 0, "angle_from_the_leaving_atom": 79}], "other_changing_bonds": [{"atoms": "O6–H33", "length_ang": 1.031, "bond_order": 0.63}, {"atoms": "O15–H33", "length_ang": 1.518, "bond_order": 0.2}]}, {"point": "intermediate 1", "what": "an adduct", "molecules": "Si₂C₄H₁₇PO₇ + 3 H₂O", "free_energy_at_25_C_kJ_per_mol": {"ωB97M-V": 63.1, "PBE0-D3(BJ)": 69.4, "r²SCAN-D4": 67.8, "LC-ωPBE-D3(BJ)": 65.7, "ωB97M-V in C-PCM": 65.0}, "energy_without_thermal_terms_by_ωB97M-V_kJ_per_mol": -9.2, "centre": "Si5", "centre's_charge": 1.74, "centre's_neighbours": [{"atoms": "Si5–O8", "group": "O(Si), which leaves", "length_ang": 1.654, "bond_order": 0.71, "charge": -1.0, "hydrogen_bonds_accepted": 0}, {"atoms": "Si5–C2", "group": "C(C)(C)(C)", "length_ang": 1.9, "bond_order": 0.75, "charge": -0.35, "angle_from_the_leaving_atom": 119}, {"atoms": "Si5–O6", "group": "OH", "length_ang": 1.678, "bond_order": 0.71, "charge": -0.86, "hydrogen_bonds_accepted": 2, "angle_from_the_leaving_atom": 122}, {"atoms": "Si5–O7", "group": "OH₂", "length_ang": 2.069, "bond_order": 0.32, "charge": -0.71, "hydrogen_bonds_accepted": 0, "angle_from_the_leaving_atom": 82}, {"atoms": "Si5–O14", "group": "O(P)", "length_ang": 1.782, "bond_order": 0.52, "charge": -0.97, "hydrogen_bonds_accepted": 0, "angle_from_the_leaving_atom": 92}]}, {"point": "saddle 2", "what": "Between the two ends of its descents, H33 moves from O12 to O8.", "unstable_mode_per_cm": "381i", "that_mode_mostly_changes": ["O12–H33", "O8–H33"], "free_energy_at_25_C_kJ_per_mol": {"ωB97M-V": 90.2, "PBE0-D3(BJ)": 87.2, "r²SCAN-D4": 84.6, "LC-ωPBE-D3(BJ)": 85.6, "ωB97M-V in C-PCM": 94.5}, "energy_without_thermal_terms_by_ωB97M-V_kJ_per_mol": 22.4, "note": "By ωB97M-V, with the thermal terms, it lies under a neighbouring minimum, and so is no barrier from that side.", "centre": "Si5", "centre's_charge": 1.76, "centre's_neighbours": [{"atoms": "Si5–O8", "group": "OH(Si), which leaves", "length_ang": 1.869, "bond_order": 0.43, "charge": -0.88, "hydrogen_bonds_accepted": 0}, {"atoms": "Si5–C2", "group": "C(C)(C)(C)", "length_ang": 1.902, "bond_order": 0.73, "charge": -0.36, "angle_from_the_leaving_atom": 98}, {"atoms": "Si5–O6", "group": "OH₂", "length_ang": 1.87, "bond_order": 0.44, "charge": -0.71, "hydrogen_bonds_accepted": 0, "angle_from_the_leaving_atom": 165}, {"atoms": "Si5–O7", "group": "OH", "length_ang": 1.666, "bond_order": 0.74, "charge": -0.88, "hydrogen_bonds_accepted": 0, "angle_from_the_leaving_atom": 85}, {"atoms": "Si5–O13", "group": "O(P)", "length_ang": 1.689, "bond_order": 0.65, "charge": -0.97, "hydrogen_bonds_accepted": 0, "angle_from_the_leaving_atom": 88}], "other_changing_bonds": [{"atoms": "O8–H33", "length_ang": 1.136, "bond_order": 0.48}, {"atoms": "O12–H33", "length_ang": 1.289, "bond_order": 0.34}], "other_imaginary_modes_counted_as_real_per_cm": ["29i"]}, {"point": "intermediate 2", "what": "an adduct", "molecules": "Si₂C₄H₁₇PO₇ + 3 H₂O", "free_energy_at_25_C_kJ_per_mol": {"ωB97M-V": 100.6, "PBE0-D3(BJ)": 97.6, "r²SCAN-D4": 95.1, "LC-ωPBE-D3(BJ)": 98.6, "ωB97M-V in C-PCM": 103.2}, "energy_without_thermal_terms_by_ωB97M-V_kJ_per_mol": 22.0, "centre": "Si5", "centre's_charge": 1.76, "centre's_neighbours": [{"atoms": "Si5–O8", "group": "OH(Si), which leaves", "length_ang": 1.864, "bond_order": 0.42, "charge": -0.84, "hydrogen_bonds_accepted": 0}, {"atoms": "Si5–C2", "group": "C(C)(C)(C)", "length_ang": 1.896, "bond_order": 0.75, "charge": -0.36, "angle_from_the_leaving_atom": 100}, {"atoms": "Si5–O6", "group": "OH₂", "length_ang": 1.984, "bond_order": 0.37, "charge": -0.7, "hydrogen_bonds_accepted": 0, "angle_from_the_leaving_atom": 166}, {"atoms": "Si5–O7", "group": "OH", "length_ang": 1.657, "bond_order": 0.75, "charge": -0.88, "hydrogen_bonds_accepted": 0, "angle_from_the_leaving_atom": 85}, {"atoms": "Si5–O14", "group": "O(P)", "length_ang": 1.655, "bond_order": 0.69, "charge": -0.98, "hydrogen_bonds_accepted": 0, "angle_from_the_leaving_atom": 87}]}, {"point": "saddle 3", "what": "Between the two ends of its descents, H32 moves from O6 to O10.", "unstable_mode_per_cm": "777i", "that_mode_mostly_changes": ["O10–H32", "O6–H32"], "free_energy_at_25_C_kJ_per_mol": {"ωB97M-V": 94.7, "PBE0-D3(BJ)": 89.6, "r²SCAN-D4": 86.0, "LC-ωPBE-D3(BJ)": 91.0, "ωB97M-V in C-PCM": 91.3}, "energy_without_thermal_terms_by_ωB97M-V_kJ_per_mol": 24.8, "note": "By ωB97M-V, with the thermal terms, it lies under a neighbouring minimum, and so is no barrier from that side.", "centre": "Si5", "centre's_charge": 1.76, "centre's_neighbours": [{"atoms": "Si5–O8", "group": "OH(Si), which leaves", "length_ang": 1.947, "bond_order": 0.36, "charge": -0.83, "hydrogen_bonds_accepted": 0}, {"atoms": "Si5–C2", "group": "C(C)(C)(C)", "length_ang": 1.895, "bond_order": 0.74, "charge": -0.35, "angle_from_the_leaving_atom": 97}, {"atoms": "Si5–O6", "group": "OH₂", "length_ang": 1.823, "bond_order": 0.5, "charge": -0.77, "hydrogen_bonds_accepted": 0, "angle_from_the_leaving_atom": 166}, {"atoms": "Si5–O7", "group": "OH", "length_ang": 1.665, "bond_order": 0.74, "charge": -0.87, "hydrogen_bonds_accepted": 0, "angle_from_the_leaving_atom": 82}, {"atoms": "Si5–O14", "group": "O(P)", "length_ang": 1.679, "bond_order": 0.66, "charge": -0.97, "hydrogen_bonds_accepted": 0, "angle_from_the_leaving_atom": 83}], "other_changing_bonds": [{"atoms": "O6–H32", "length_ang": 1.194, "bond_order": 0.42}, {"atoms": "O10–H32", "length_ang": 1.222, "bond_order": 0.4}]}, {"point": "intermediate 3", "what": "an adduct", "molecules": "Si₂C₄H₁₇PO₇ + 3 H₂O", "free_energy_at_25_C_kJ_per_mol": {"ωB97M-V": 88.3, "PBE0-D3(BJ)": 87.6, "r²SCAN-D4": 85.4, "LC-ωPBE-D3(BJ)": 88.7, "ωB97M-V in C-PCM": 81.5}, "energy_without_thermal_terms_by_ωB97M-V_kJ_per_mol": 11.3, "centre": "Si5", "centre's_charge": 1.76, "centre's_neighbours": [{"atoms": "Si5–O8", "group": "OH(Si), which leaves", "length_ang": 2.053, "bond_order": 0.3, "charge": -0.84, "hydrogen_bonds_accepted": 0}, {"atoms": "Si5–C2", "group": "C(C)(C)(C)", "length_ang": 1.898, "bond_order": 0.74, "charge": -0.35, "angle_from_the_leaving_atom": 95}, {"atoms": "Si5–O6", "group": "OH", "length_ang": 1.74, "bond_order": 0.6, "charge": -0.87, "hydrogen_bonds_accepted": 1, "angle_from_the_leaving_atom": 164}, {"atoms": "Si5–O7", "group": "OH", "length_ang": 1.67, "bond_order": 0.73, "charge": -0.88, "hydrogen_bonds_accepted": 0, "angle_from_the_leaving_atom": 79}, {"atoms": "Si5–O14", "group": "O(P)", "length_ang": 1.691, "bond_order": 0.63, "charge": -0.96, "hydrogen_bonds_accepted": 0, "angle_from_the_leaving_atom": 80}]}, {"point": "saddle 4", "what": "Between the two ends of its descents, Si5–O8 breaks.", "unstable_mode_per_cm": "80i", "that_mode_mostly_changes": ["Si5–O8"], "free_energy_at_25_C_kJ_per_mol": {"ωB97M-V": 88.4, "PBE0-D3(BJ)": 88.6, "r²SCAN-D4": 86.4, "LC-ωPBE-D3(BJ)": 90.7, "ωB97M-V in C-PCM": 81.1}, "energy_without_thermal_terms_by_ωB97M-V_kJ_per_mol": 11.5, "centre": "Si5", "centre's_charge": 1.77, "centre's_neighbours": [{"atoms": "Si5–O8", "group": "OH(Si), which leaves", "length_ang": 2.238, "bond_order": 0.22, "charge": -0.85, "hydrogen_bonds_accepted": 0}, {"atoms": "Si5–C2", "group": "C(C)(C)(C)", "length_ang": 1.892, "bond_order": 0.75, "charge": -0.35, "angle_from_the_leaving_atom": 93}, {"atoms": "Si5–O6", "group": "OH", "length_ang": 1.717, "bond_order": 0.63, "charge": -0.87, "hydrogen_bonds_accepted": 1, "angle_from_the_leaving_atom": 164}, {"atoms": "Si5–O7", "group": "OH", "length_ang": 1.66, "bond_order": 0.75, "charge": -0.87, "hydrogen_bonds_accepted": 0, "angle_from_the_leaving_atom": 76}, {"atoms": "Si5–O14", "group": "O(P)", "length_ang": 1.679, "bond_order": 0.64, "charge": -0.96, "hydrogen_bonds_accepted": 0, "angle_from_the_leaving_atom": 78}]}, {"point": "the products' complex", "molecules": "SiC₄H₁₃PO₆ + SiH₄O + 3 H₂O", "free_energy_at_25_C_kJ_per_mol": {"ωB97M-V": 26.4, "PBE0-D3(BJ)": 16.9, "r²SCAN-D4": 18.6, "LC-ωPBE-D3(BJ)": 25.7, "ωB97M-V in C-PCM": 23.5}, "energy_without_thermal_terms_by_ωB97M-V_kJ_per_mol": -40.3, "centre": "Si5", "centre's_charge": 1.82, "centre's_neighbours": [{"atoms": "Si5–O8", "group": "OH(Si), which leaves", "length_ang": 3.784, "bond_order": 0, "charge": -0.89, "hydrogen_bonds_accepted": 1}, {"atoms": "Si5–C2", "group": "C(C)(C)(C)", "length_ang": 1.868, "bond_order": 0.74, "charge": -0.37}, {"atoms": "Si5–O6", "group": "OH", "length_ang": 1.654, "bond_order": 0.73, "charge": -0.87, "hydrogen_bonds_accepted": 1}, {"atoms": "Si5–O7", "group": "OH", "length_ang": 1.624, "bond_order": 0.81, "charge": -0.92, "hydrogen_bonds_accepted": 0}, {"atoms": "Si5–O14", "group": "O(P)", "length_ang": 1.663, "bond_order": 0.66, "charge": -0.97, "hydrogen_bonds_accepted": 0}]}], "barrier": {"at_25_C_kJ_per_mol": {"ωB97M-V": 100.6, "PBE0-D3(BJ)": 97.6, "r²SCAN-D4": 95.1, "LC-ωPBE-D3(BJ)": 98.6, "ωB97M-V in C-PCM": 103.2}, "range_over_the_methods_kJ_per_mol": 8.1, "that_range_as_percent_of_ωB97M-V's_barrier": 8, "by_ωB97M-V_it_runs": "from the separate reactants to intermediate 2", "its_parts_by_ωB97M-V_kJ_per_mol": {"energy_in_a_vacuum": -20.9, "the_continuum": 42.9, "zero_point_energy": 14.4, "thermal_enthalpy": -5.1, "minus_T_times_entropy": 69.2}, "the_same_rise_by_the_structures'_B3LYP-D4_kJ_per_mol": 95.1}, "rates": [{"celsius": 25, "barrier_by_ωB97M-V_kJ_per_mol": 100.6, "log10_of_the_rate_per_second_with_1_mol_per_L_of_etchant": {"ωB97M-V": -4.8, "PBE0-D3(BJ)": -4.3, "r²SCAN-D4": -3.9, "LC-ωPBE-D3(BJ)": -4.5, "ωB97M-V in C-PCM": -5.3}, "log10_of_the_dilute_rate_constant_from_the_separate_reactants_by_ωB97M-V_L_per_mol_s": -4.8}, {"celsius": 80, "barrier_by_ωB97M-V_kJ_per_mol": 113.1, "log10_of_the_rate_per_second_with_1_mol_per_L_of_etchant": {"ωB97M-V": -3.9, "PBE0-D3(BJ)": -3.4, "r²SCAN-D4": -3.0, "LC-ωPBE-D3(BJ)": -3.6, "ωB97M-V in C-PCM": -4.3}}, {"celsius": 160, "barrier_by_ωB97M-V_kJ_per_mol": 131.1, "log10_of_the_rate_per_second_with_1_mol_per_L_of_etchant": {"ωB97M-V": -2.9, "PBE0-D3(BJ)": -2.5, "r²SCAN-D4": -2.2, "LC-ωPBE-D3(BJ)": -2.6, "ωB97M-V in C-PCM": -3.2}}], "another_path": {"mechanism": "associative: the centre takes a new group, and the bond breaks afterwards", "points": ["the reactants' complex", "saddle 1", "intermediate 1", "saddle 2", "intermediate 2", {"point": "saddle 5", "what": "Between the two ends of its descents, Si5–O8 breaks and H32 moves from O6 to O10.", "unstable_mode_per_cm": "771i", "that_mode_mostly_changes": ["O10–H32", "O6–H32"], "free_energy_at_25_C_kJ_per_mol": {"ωB97M-V": 94.4, "PBE0-D3(BJ)": 89.4, "r²SCAN-D4": 85.2, "LC-ωPBE-D3(BJ)": 91.0, "ωB97M-V in C-PCM": 90.4}, "energy_without_thermal_terms_by_ωB97M-V_kJ_per_mol": 23.9, "note": "By ωB97M-V, with the thermal terms, it lies under a neighbouring minimum, and so is no barrier from that side.", "centre": "Si5", "centre's_charge": 1.76, "centre's_neighbours": [{"atoms": "Si5–O8", "group": "OH(Si), which leaves", "length_ang": 1.938, "bond_order": 0.37, "charge": -0.83, "hydrogen_bonds_accepted": 0}, {"atoms": "Si5–C2", "group": "C(C)(C)(C)", "length_ang": 1.898, "bond_order": 0.74, "charge": -0.36, "angle_from_the_leaving_atom": 97}, {"atoms": "Si5–O6", "group": "OH₂", "length_ang": 1.834, "bond_order": 0.49, "charge": -0.77, "hydrogen_bonds_accepted": 0, "angle_from_the_leaving_atom": 165}, {"atoms": "Si5–O7", "group": "OH", "length_ang": 1.666, "bond_order": 0.74, "charge": -0.88, "hydrogen_bonds_accepted": 0, "angle_from_the_leaving_atom": 82}, {"atoms": "Si5–O14", "group": "O(P)", "length_ang": 1.679, "bond_order": 0.66, "charge": -0.97, "hydrogen_bonds_accepted": 0, "angle_from_the_leaving_atom": 83}], "other_changing_bonds": [{"atoms": "O6–H32", "length_ang": 1.206, "bond_order": 0.41}, {"atoms": "O10–H32", "length_ang": 1.208, "bond_order": 0.42}]}, "the products' complex"], "barrier_at_25_C_kJ_per_mol": {"ωB97M-V": 100.6, "PBE0-D3(BJ)": 97.6, "r²SCAN-D4": 95.1, "LC-ωPBE-D3(BJ)": 98.6, "ωB97M-V in C-PCM": 103.2}}, "net_reaction": {"about": "That bond's reaction with the neutral reagent, between separate molecules in the continuum with no explicit water, each at 1 mol/L but for water, which is pure. Against eight measured equilibria, ωB97M-V's net reactions are 28 kJ/mol (109%) too favourable for the four in which HF replaces a borate's OH, and 6 (47%) off on average for the rest.", "smiles": "CC(C)(C)[Si](O)(O)O[SiH3] + O=P(O)(O)O >> CC(C)(C)[Si](O)(O)OP(=O)(O)O + O[SiH3]", "free_energy_at_25_C_kJ_per_mol": {"ωB97M-V": 7.8, "PBE0-D3(BJ)": 5.6, "r²SCAN-D4": 7.9, "LC-ωPBE-D3(BJ)": 6.4, "CCSD(T)": 8.3, "ωB97M-V in C-PCM": 8.9}, "energy_without_thermal_terms_by_ωB97M-V_kJ_per_mol": 1.2}, "other_saddles_or_held_points": {"about": "These are the structures' own B3LYP-D4 energies, with no thermal terms, above the reactants' complex. None is on the paths above.", "list": [{"between": ["the reactants' complex", "an adduct"], "is_a_saddle": true, "energy_kJ_per_mol": 71.7, "changing_bonds_ang": ["Si–O 2.33"]}, {"between": ["intermediate 3", "an adduct"], "is_a_saddle": true, "energy_kJ_per_mol": 83.2, "changing_bonds_ang": ["O–H 1.22", "O–H 1.19"]}, {"between": ["the products' complex", "an adduct"], "is_a_saddle": true, "energy_kJ_per_mol": 85.2, "changing_bonds_ang": ["Si–O 1.90", "O–H 1.23", "O–H 1.18"]}, {"between": ["the products' complex", "a side reaction's product"], "is_a_saddle": true, "energy_kJ_per_mol": 86.1, "changing_bonds_ang": ["Si–O 1.89", "O–H 1.41", "O–H 1.23", "O–H 1.19", "O–H 1.07"]}]}, "starts_in_the_search": 9785, "series": ["Si(OH)₂R–OSiH₃, in which what changes is the group R on the centre", "Si(C(CH₃)₃)(OH)₂–OSiH₃ with each etchant"], "structures_ang": {"the separate cluster": ["C -1.239 -0.983 0.776", "C 0.163 -0.342 0.846", "C 0.080 0.992 1.616", "C 1.131 -1.299 1.576", "Si 0.799 -0.011 -0.883", "O 2.287 0.704 -0.912", "O 0.829 -1.455 -1.679", "O -0.128 1.066 -1.688", "Si -1.577 1.550 -2.287", "H -1.968 -0.327 0.274", "H -1.616 -1.169 1.797", "H -1.225 -1.946 0.243", "H 1.065 1.478 1.702", "H -0.608 1.703 1.130", "H -0.294 0.812 2.639", "H 2.148 -0.879 1.646", "H 0.775 -1.478 2.606", "H 1.200 -2.275 1.072", "H 3.021 0.239 -0.483", "H 1.187 -1.486 -2.579", "H -2.329 0.385 -2.813", "H -1.330 2.518 -3.381", "H -2.370 2.203 -1.218"], "the reactants' complex": ["C -2.121 -1.930 1.166", "C -2.122 -1.162 -0.172", "C -3.405 -0.309 -0.275", "C -2.076 -2.165 -1.345", "Si -0.627 -0.044 -0.264", "O 0.811 -0.872 -0.304", "O -0.637 0.959 1.048", "O -0.600 0.862 -1.621", "Si 0.030 1.089 -3.124", "O 3.021 1.078 2.315", "P 3.073 1.705 0.886", "O 3.041 0.551 -0.191", "O 1.693 2.477 0.762", "O 4.274 2.545 0.690", "O 1.314 3.883 -1.380", "O 0.983 -0.275 3.078", "O 1.457 -2.623 1.658", "H -3.004 -2.591 1.217", "H -2.162 -1.248 2.030", "H -1.228 -2.565 1.276", "H -3.449 0.250 -1.224", "H -4.292 -0.964 -0.231", "H -3.483 0.416 0.551", "H -2.073 -1.654 -2.321", "H -1.184 -2.809 -1.296", "H -2.964 -2.819 -1.313", "H 0.993 -1.572 0.374", "H 0.079 1.631 1.053", "H -0.631 2.270 -3.725", "H -0.230 -0.106 -3.964", "H 1.492 1.319 -3.041", "H 2.193 0.532 2.599", "H 2.202 0.000 -0.242", "H 1.573 3.029 -0.085", "H 1.394 4.834 -1.202", "H 1.994 3.698 -2.049", "H 1.123 -1.172 2.699", "H 0.251 0.101 2.548", "H 0.921 -3.422 1.783", "H 2.378 -2.927 1.637"], "saddle 1": ["C -0.617 2.014 0.877", "C 0.150 1.384 -0.303", "C -0.523 1.769 -1.637", "C 1.580 1.971 -0.306", "Si 0.207 -0.504 -0.117", "O 1.947 -0.877 -0.051", "O -0.060 -1.150 1.370", "O -0.003 -1.399 -1.467", "Si -1.181 -2.029 -2.433", "O -4.234 -1.936 0.089", "P -3.186 -0.892 0.722", "O -2.633 -1.413 2.018", "O -4.148 0.367 0.939", "O -2.158 -0.486 -0.292", "O 3.419 -0.289 1.947", "O 1.269 -0.105 3.569", "O 3.330 -0.764 -2.229", "H -1.658 1.670 0.928", "H -0.629 3.112 0.764", "H -0.135 1.786 1.841", "H -0.521 2.868 -1.745", "H -1.564 1.424 -1.688", "H 0.018 1.350 -2.499", "H 1.518 3.067 -0.408", "H 2.183 1.593 -1.145", "H 2.120 1.754 0.627", "H 2.486 -0.830 -0.912", "H -0.996 -1.258 1.694", "H -2.001 -0.989 -3.089", "H -2.037 -2.992 -1.704", "H -0.452 -2.775 -3.491", "H -3.845 -2.805 -0.110", "H 2.551 -0.638 0.750", "H -4.808 0.256 1.644", "H 3.966 -1.043 2.216", "H 2.737 -0.184 2.662", "H 0.719 -0.453 2.828", "H 0.972 0.810 3.689", "H 3.063 -1.456 -2.857", "H 3.155 0.072 -2.690"], "intermediate 1": ["C 0.001 -1.517 -2.275", "C 0.810 -1.017 -1.059", "C 1.420 -2.242 -0.348", "C 1.977 -0.129 -1.541", "Si -0.349 -0.035 0.083", "O 0.314 1.166 1.049", "O -0.536 1.418 -1.377", "O -1.981 -0.148 -0.162", "Si -3.216 -1.055 0.438", "O -1.118 -2.101 3.733", "P -0.248 -1.153 3.005", "O -0.521 0.349 3.469", "O 1.269 -1.460 3.332", "O -0.411 -1.154 1.469", "O 2.788 0.356 2.173", "O -3.036 2.324 -1.806", "O 0.930 3.470 -0.313", "H -0.446 -0.689 -2.845", "H -0.812 -2.195 -1.969", "H 0.662 -2.079 -2.958", "H 2.015 -1.954 0.531", "H 0.652 -2.956 -0.017", "H 2.091 -2.770 -1.048", "H 1.639 0.725 -2.143", "H 2.658 -0.729 -2.169", "H 2.568 0.261 -0.697", "H 0.505 2.052 0.668", "H -0.001 2.232 -1.249", "H -2.937 -2.504 0.302", "H -3.474 -0.733 1.861", "H -4.418 -0.714 -0.360", "H -0.225 0.975 2.762", "H -3.693 1.609 -1.833", "H 1.923 -0.820 2.904", "H 2.044 0.771 1.684", "H 3.358 -0.020 1.484", "H 0.528 4.333 -0.125", "H -3.126 2.771 -2.663", "H 1.871 3.645 -0.468", "H -1.475 1.715 -1.519"], "saddle 2": ["C -0.872 -1.792 0.905", "C -1.222 -0.936 -0.331", "C -0.981 -1.807 -1.582", "C -2.716 -0.552 -0.277", "Si -0.199 0.667 -0.352", "O -0.201 0.990 1.489", "O -0.968 2.129 -0.569", "O 0.106 0.744 -2.194", "Si -0.695 1.637 -3.365", "O 2.808 -1.694 -0.344", "P 2.686 -0.197 -0.898", "O 2.297 -0.231 -2.376", "O 1.458 0.433 -0.132", "O 3.948 0.495 -0.521", "O -2.313 1.436 2.985", "O 3.965 0.875 2.205", "O 1.572 -0.160 2.982", "H 0.203 -2.031 0.947", "H -1.147 -1.299 1.848", "H -1.422 -2.747 0.857", "H 0.081 -2.069 -1.709", "H -1.545 -2.750 -1.483", "H -1.316 -1.314 -2.505", "H -3.337 -1.464 -0.227", "H -2.954 0.059 0.607", "H -3.024 0.014 -1.169", "H -1.041 1.139 2.021", "H -1.291 2.589 0.218", "H -0.238 1.078 -4.659", "H -0.335 3.069 -3.295", "H -2.152 1.449 -3.217", "H 2.039 -2.262 -0.526", "H 1.110 0.271 -2.434", "H 0.486 0.515 2.070", "H -3.147 1.095 2.624", "H -2.466 2.387 3.108", "H 4.042 0.747 1.228", "H 4.733 0.420 2.583", "H 2.466 0.177 2.709", "H 1.585 -1.109 2.781"], "intermediate 2": ["C -0.017 1.489 -1.957", "C 0.277 -0.025 -1.944", "C -1.047 -0.761 -2.247", "C 1.312 -0.325 -3.050", "Si 0.969 -0.610 -0.279", "O 0.974 -2.532 -0.769", "O 2.605 -0.764 -0.060", "O 1.177 1.036 0.570", "Si 2.610 1.923 0.773", "O -0.869 -3.392 0.734", "P -1.184 -2.080 1.410", "O -2.575 -1.540 1.257", "O -0.790 -2.218 2.944", "O -0.151 -0.982 0.882", "O -0.812 0.158 4.102", "O -2.982 1.023 0.672", "O -0.802 1.855 1.879", "H -0.738 1.777 -1.178", "H 0.892 2.092 -1.821", "H -0.451 1.763 -2.934", "H -1.447 -0.405 -3.212", "H -0.924 -1.850 -2.324", "H -1.807 -0.559 -1.478", "H 2.256 0.216 -2.878", "H 1.551 -1.397 -3.138", "H 0.913 -0.001 -4.027", "H 0.996 -2.815 -1.697", "H 3.012 -1.586 -0.367", "H 2.144 3.249 1.234", "H 3.470 1.302 1.798", "H 3.290 2.030 -0.531", "H 0.239 -3.052 -0.279", "H -2.876 0.052 0.877", "H -0.835 -1.340 3.437", "H -1.615 0.339 4.614", "H -0.824 0.812 3.364", "H -1.665 1.617 1.415", "H -3.800 1.292 1.116", "H -0.809 2.817 2.007", "H 0.333 1.394 1.084"], "saddle 3": ["C 1.069 -0.313 -3.179", "C 0.166 0.127 -2.005", "C 0.153 1.666 -1.952", "C -1.279 -0.355 -2.257", "Si 0.815 -0.708 -0.432", "O 0.541 -2.431 -0.961", "O 2.454 -0.926 -0.235", "O 1.197 0.921 0.563", "Si 2.712 1.598 0.876", "O -0.874 -3.367 0.720", "P -1.187 -2.062 1.469", "O -2.624 -1.662 1.537", "O -0.539 -2.203 2.904", "O -0.352 -0.927 0.755", "O -0.469 0.114 4.116", "O -3.108 0.963 1.084", "O -0.750 1.832 1.954", "H 2.104 0.042 -3.049", "H 1.096 -1.407 -3.301", "H 0.686 0.115 -4.123", "H -0.248 2.059 -2.902", "H -0.483 2.046 -1.139", "H 1.161 2.086 -1.821", "H -1.345 -1.449 -2.346", "H -1.957 -0.039 -1.450", "H -1.656 0.082 -3.198", "H 1.207 -2.942 -1.443", "H 2.860 -1.744 -0.553", "H 2.403 2.917 1.476", "H 3.478 0.785 1.842", "H 3.442 1.775 -0.392", "H -0.124 -3.057 -0.193", "H -3.220 1.080 0.129", "H -0.543 -1.334 3.426", "H -0.580 0.786 3.402", "H -1.209 0.264 4.724", "H -1.647 1.576 1.588", "H -2.979 -0.013 1.212", "H -0.767 2.793 2.083", "H 0.399 1.314 1.073"], "intermediate 3": ["C -0.062 1.503 -1.903", "C 0.235 -0.005 -1.961", "C -1.085 -0.736 -2.294", "C 1.258 -0.261 -3.092", "Si 0.949 -0.767 -0.376", "O 0.869 -2.465 -0.750", "O 2.601 -0.732 -0.135", "O 1.175 1.031 0.589", "Si 2.612 1.866 0.821", "O -0.844 -3.390 0.864", "P -1.173 -1.992 1.498", "O -2.594 -1.584 1.335", "O -0.738 -2.129 3.000", "O -0.191 -0.960 0.858", "O -0.804 0.182 4.162", "O -3.058 1.003 0.662", "O -0.884 1.844 1.963", "H -0.779 1.751 -1.106", "H 0.845 2.101 -1.741", "H -0.505 1.823 -2.863", "H -1.510 -0.326 -3.226", "H -0.940 -1.816 -2.438", "H -1.837 -0.600 -1.500", "H 2.200 0.281 -2.916", "H 1.499 -1.330 -3.209", "H 0.846 0.088 -4.055", "H 1.362 -2.817 -1.503", "H 3.071 -1.548 -0.363", "H 2.205 3.189 1.356", "H 3.486 1.199 1.809", "H 3.300 2.043 -0.472", "H -0.135 -3.270 0.141", "H -2.938 0.039 0.852", "H -0.794 -1.246 3.513", "H -1.606 0.332 4.687", "H -0.854 0.833 3.417", "H -1.719 1.608 1.465", "H -2.903 1.090 -0.291", "H -0.919 2.801 2.115", "H 0.358 1.367 1.084"], "saddle 4": ["C -0.044 1.489 -1.913", "C 0.231 -0.022 -1.992", "C -1.103 -0.733 -2.318", "C 1.239 -0.280 -3.135", "Si 0.942 -0.841 -0.442", "O 0.853 -2.515 -0.814", "O 2.574 -0.745 -0.156", "O 1.187 1.116 0.614", "Si 2.630 1.908 0.860", "O -0.799 -3.410 0.920", "P -1.128 -1.990 1.512", "O -2.549 -1.589 1.344", "O -0.679 -2.084 3.009", "O -0.152 -0.978 0.825", "O -0.866 0.197 4.189", "O -3.052 0.991 0.653", "O -0.924 1.871 2.021", "H -0.753 1.737 -1.110", "H 0.873 2.070 -1.748", "H -0.487 1.823 -2.867", "H -1.534 -0.300 -3.237", "H -0.973 -1.811 -2.484", "H -1.842 -0.601 -1.512", "H 2.192 0.244 -2.961", "H 1.461 -1.351 -3.270", "H 0.823 0.089 -4.089", "H 1.346 -2.881 -1.561", "H 3.071 -1.557 -0.334", "H 2.294 3.245 1.413", "H 3.496 1.203 1.832", "H 3.330 2.073 -0.430", "H -0.128 -3.324 0.168", "H -2.914 0.030 0.845", "H -0.783 -1.203 3.524", "H -1.692 0.309 4.685", "H -0.912 0.855 3.449", "H -1.741 1.626 1.500", "H -2.875 1.084 -0.296", "H -0.988 2.824 2.191", "H 0.379 1.431 1.116"], "the products' complex": ["C 0.219 -2.730 1.388", "C 0.554 -1.906 0.127", "C 0.960 -2.853 -1.021", "C 1.719 -0.939 0.430", "Si -0.948 -0.916 -0.377", "O -2.119 -1.798 -1.142", "O -1.681 -0.118 0.833", "O -0.343 1.429 2.531", "Si 0.561 1.075 3.874", "O -1.590 1.393 -3.432", "P -0.588 1.539 -2.246", "O 0.737 2.041 -2.688", "O -1.314 2.474 -1.212", "O -0.466 0.123 -1.583", "O 2.463 2.618 -0.635", "O 0.266 3.270 0.724", "O -3.381 -0.428 -3.185", "H -0.029 -2.082 2.244", "H 1.088 -3.347 1.673", "H -0.632 -3.411 1.220", "H 1.174 -2.301 -1.951", "H 0.174 -3.593 -1.237", "H 1.875 -3.405 -0.743", "H 2.590 -1.508 0.797", "H 2.031 -0.388 -0.470", "H 1.454 -0.201 1.202", "H -2.641 -2.436 -0.632", "H -1.160 0.410 1.495", "H 0.064 -0.226 4.376", "H 0.387 2.117 4.917", "H 2.002 0.974 3.535", "H -2.323 0.677 -3.348", "H 1.932 2.363 -1.429", "H -0.737 2.819 -0.455", "H 2.831 1.785 -0.302", "H 1.158 3.090 0.309", "H -0.078 2.176 1.925", "H 0.249 4.212 0.955", "H -3.017 -1.023 -2.487", "H -3.441 -0.974 -3.984"], "saddle 5": ["C -0.003 1.483 -1.977", "C 0.287 -0.030 -1.969", "C -1.037 -0.763 -2.285", "C 1.324 -0.333 -3.073", "Si 0.971 -0.675 -0.319", "O 0.928 -2.468 -0.703", "O 2.616 -0.739 -0.068", "O 1.179 1.046 0.548", "Si 2.609 1.921 0.755", "O -0.822 -3.331 0.676", "P -1.184 -2.026 1.405", "O -2.596 -1.566 1.258", "O -0.778 -2.224 2.919", "O -0.183 -0.923 0.875", "O -0.775 0.111 4.108", "O -3.021 1.028 0.681", "O -0.824 1.843 1.925", "H -0.726 1.769 -1.199", "H 0.907 2.082 -1.833", "H -0.432 1.764 -2.954", "H -1.437 -0.397 -3.246", "H -0.909 -1.851 -2.374", "H -1.799 -0.573 -1.514", "H 2.270 0.203 -2.898", "H 1.557 -1.407 -3.159", "H 0.931 -0.008 -4.052", "H 1.032 -2.776 -1.615", "H 3.046 -1.565 -0.331", "H 2.158 3.255 1.214", "H 3.470 1.309 1.787", "H 3.301 2.032 -0.542", "H 0.062 -3.048 -0.096", "H -2.925 0.058 0.876", "H -0.811 -1.356 3.442", "H -1.564 0.285 4.643", "H -0.807 0.774 3.377", "H -1.683 1.618 1.458", "H -3.846 1.296 1.113", "H -0.841 2.799 2.086", "H 0.354 1.383 1.062"]}, "run_times": ["search by a learned potential (OrbMol-v2) plus a model of solvation (40 atoms): 1,114 s on 32 vCPUs (AMD EPYC).", "convergence of saddles, with the descents to their ends, by B3LYP-D4 in C-PCM water, in PySCF, 9 runs (40 atoms): 801 to 2,886 s each on 16 vCPUs (AMD EPYC, Intel Xeon).", "relaxation of the lowest candidates by B3LYP-D4 in C-PCM water, in PySCF, 6 runs (40 atoms): 970 to 1,335 s each on 16 vCPUs (AMD EPYC, Intel Xeon).", "vibrations by B3LYP-D4 in C-PCM water, in PySCF, 22 runs (40 atoms): 920 to 2,640 s each on 32 vCPUs (AMD EPYC, Intel Xeon).", "def2-TZVPD single points in PySCF, in four functionals in SMD water, and in ωB97M-V also in C-PCM and a vacuum, 14 runs (40 atoms): 645 to 1,182 s each on 16 vCPUs (AMD EPYC, Intel Xeon).", "search by a learned potential (OrbMol-v2) plus a model of solvation, 4 runs (17 to 25 atoms): 292 to 444 s each on 16 vCPUs (AMD EPYC, Intel Xeon).", "relaxation of the lowest candidates by B3LYP-D4 in C-PCM water, in PySCF, 2 runs (23 to 25 atoms): 239 to 464 s each on 8 vCPUs (AMD EPYC, Intel Xeon).", "vibrations by B3LYP-D4 in C-PCM water, in PySCF, 4 runs (17 to 25 atoms): 212 to 611 s each on 16 vCPUs (AMD EPYC).", "relaxation of the lowest candidates by B3LYP-D4 in C-PCM water, in PySCF, 4 runs (6 to 17 atoms): 17 to 276 s each on 4 vCPUs (AMD EPYC, Intel Xeon).", "def2-TZVPD single points in PySCF, in four functionals in SMD water, and in ωB97M-V also in C-PCM and a vacuum, 6 runs (6 to 25 atoms): 39 to 846 s each on 4 vCPUs (AMD EPYC, Intel Xeon).", "search by a learned potential (OrbMol-v2) plus a model of solvation, 2 runs (6 to 8 atoms): 18 to 161 s each on 4 vCPUs (AMD EPYC).", "vibrations by B3LYP-D4 in C-PCM water, in PySCF, 2 runs (6 to 8 atoms): 21 to 79 s each on 4 vCPUs (AMD EPYC)."]}